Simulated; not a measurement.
{"property": "local vibrational modes of a defect", "host": "bulk 2H-MoS₂", "formula": "MoS2", "defect": "C on a site of S paired with Ti on a site of Mo", "symbol": "C_S–Ti_Mo", "charge": "0", "space_group_of_the_host": "P6_3/mmc", "series": ["Local modes of C on a site of S paired with another defect, in bulk 2H-MoS₂", "Local modes of C_S–Ti_Mo in bulk 2H-MoS₂, by charge", "Local modes of C_S–Ti_Mo(0) across hosts"], "method": "Every value is calculated by DFT, and not measured, in the plane-wave PAW program VASP 6.6.1, and is in the meta-GGA r²SCAN unless it's under another method's name. The cell has 72 sites, on the measured lattice (Physical Review B 65, 0921051, 2002), with one mean-value k-point, a cutoff of 500 eV and the PAW files C_GW_new, Mo_sv_GW, S_GW and Ti_sv_GW. Each run began with a rough one in PBEsol. The form and spin that it starts from were the lowest at this charge in HSE06, in a search of many sites, shapes and spins in our DFT code, on an earlier build, in which this charge is stable for some Fermi levels. That leaves out states whose carrier spreads into the host's bands. Such a search misses a lower form in about 4% of cases. r²SCAN relaxed that start, and moved the light atom (C#1) by ±0.02 Å along three axes. The other force constants began as the perfect supercell's in r²SCAN, with guessed springs for new bonds. Those that a local mode needs were then calculated, by further moves along it, until at least 95% of it lay along calculated moves. That analysis is by our own code. To compare methods, the screened hybrid HSE06 and the GGAs PBEsol and RPBE were each set to relax the defect in that cell, and to move it there along the highest of those modes, up to three (only the highest of a degenerate set), allowing for a small change in their shape. All keep that one lattice. Each method's own would change its values. There is no dispersion term, spin–orbit coupling, temperature or zero-point expansion of the lattice.", "lab_check": "For modes of heavier atoms, r²SCAN passed a check against 45 measured lines in semiconductors, with none in an oxide. It found no mode for one. Its harmonic values of the rest were 2.0% off on average and 9% at worst, and its changes between defects in one host were 8% off, with the right sign in 269 of the 270 that were over 3%. HSE06 was about 2% off, and PBEsol and RPBE 3 to 4% too low. Over both H and heavier atoms, 45 isotope shifts were 4.6% off. Most of the measured lines were read in abstracts, reviews and tables, and no mode in a gap of the host's bands was among them.", "known_error": "In 95 defects in oxides, nitrides and other crystals with wide gaps, a cell of about twice this size changed local modes by 0.5% on average and 2.6% at most, but for one that relaxed otherwise. A 2×2×2 k-mesh changed those of about 120 defects by 0.2% on average and 3% at most. Harder PAW files at 950 eV changed 115 defects' modes by 0.5% on average and 7% at most. Moving every atom changed three defects' by at most 0.2%. A mode near a band's edge can count as local in one cell and not in another, and one can be missed if it's weakly localised, above all in a gap, or if it lies mostly on a displaced neighbour. Under 1,000 cm⁻¹ HSE06's values, which come from its forces, are now and then rough. ", "definitions": "A local mode here lies outside the perfect crystal's phonon bands (over 1% above their top, or in a gap and 2.5% clear of them), and has at least 30% of its kinetic energy on the light atoms and their neighbours. The defect's other atoms may have modes of their own, which are given apart, and only where they were calculated and lie over 2% above the bands. The point group is that of the atoms within about 3 Å of the defect, to 0.05 Å. Modes that it makes degenerate are given as one, at their mean, since the cell's shape and its k-points can split them, and can lower the point group too. Wavenumbers are harmonic unless they're called anharmonic, and are for each element's commonest isotope. Whether a mode shows in infrared absorption or Raman scattering isn't calculated. A light atom's force constants and own wavenumbers are with every other atom held, along its three principal axes, and aren't lines of a spectrum. Its quartiles are those of the wavenumbers among which its kinetic energy along that axis is shared once all atoms move. Inside the host's bands these are rough, since they rest mostly on the perfect crystal's force constants, and are no sharp lines. A small v is a vacancy.", "structure_in_r²SCAN": {"shape": "One C lies between the sites, with 2 Mo at 1.99 Å, 1 S at 2.01 Å and 1 Ti at 2.06 Å. One Ti lies on a 6-fold site of Mo, with 1 C at 2.06 Å and 5 S at 2.37 to 2.43 Å. A 3-fold site of S is empty, 1.04 Å from the C and 2.48 Å from the Ti. Those two atoms are 2.06 Å apart.", "point_group": "Cs", "atoms_Å": {"C#1": "0.000 0.000 0.000", "Mo#2": "1.620 0.991 0.581", "Mo#3": "-0.065 -1.909 0.575", "S#4": "-0.070 0.029 2.012", "Ti#5": "-1.738 0.977 0.518"}, "largest_force_left_eV/Å": 0.008}, "electrons_in_r²SCAN": {"net_spin_μB": 0, "least_gap_within_one_spin_at_the_k_point_eV": 0.3, "energies_of_other_net_spins_above_it_unrelaxed_eV": {"2 μB": 0.21}}, "top_of_the_host's_phonon_bands_in_r²SCAN": "476 cm⁻¹, from the force constants of a perfect cell of 120 sites. Those lack the long-range field of the longest longitudinal optical waves, which may lie higher, or in a gap. Without that field a gap among the optical bands can also close, and a mode in it then isn't listed.", "local_modes": [{"r²SCAN_wavenumber_cm⁻¹": 666, "degeneracy": 1, "lies": "40% above the host's phonon bands", "shares_of_its_kinetic_energy": {"C#1": 0.89, "Mo#2": 0.06, "Mo#3": 0.03}, "moves_for_a_longest_of_1": {"C#1": "-0.67 -0.74 -0.04", "Mo#2": "0.08 0.04 0.01", "Mo#3": "0.00 0.06 -0.02"}, "changes_of_bonds_with_those_moves": {"C#1–Mo#2": 1.02, "C#1–Mo#3": -0.78, "C#1–Ti#5": -0.24}, "direction_of_C#1's_move": "88° from the c axis", "isotopes_in_r²SCAN": [{"change": "¹³C in place of ¹²C at C#1", "wavenumber_cm⁻¹": 643, "shift_cm⁻¹": -23.2}], "by_method_cm⁻¹": {"r²SCAN": 666, "HSE06": 675, "PBEsol": 651, "RPBE": 653}, "methods'_range_as_%_of_their_mean": 3.6}, {"r²SCAN_wavenumber_cm⁻¹": 599, "degeneracy": 1, "lies": "26% above the host's phonon bands", "shares_of_its_kinetic_energy": {"C#1": 0.8, "Ti#5": 0.07, "Mo#3": 0.05, "S#4": 0.04}, "moves_for_a_longest_of_1": {"C#1": "0.69 -0.66 0.28", "Mo#2": "-0.04 -0.03 0.01", "Mo#3": "0.00 0.09 0.00", "S#4": "0.04 -0.04 -0.13", "Ti#5": "-0.13 0.05 0.03"}, "changes_of_bonds_with_those_moves": {"C#1–Mo#2": -0.36, "C#1–Mo#3": -0.78, "C#1–S#4": -0.37, "C#1–Ti#5": 0.97}, "direction_of_C#1's_move": "74° from the c axis", "isotopes_in_r²SCAN": [{"change": "¹³C in place of ¹²C at C#1", "wavenumber_cm⁻¹": 580, "shift_cm⁻¹": -18.7}], "by_method_cm⁻¹": {"r²SCAN": 599, "HSE06": 592, "PBEsol": 590, "RPBE": 579}, "methods'_range_as_%_of_their_mean": 3.3}, {"r²SCAN_wavenumber_cm⁻¹": 498, "degeneracy": 1, "lies": "5% above the host's phonon bands, but so near them that the longest longitudinal optical waves, which the cell lacks, may reach it", "shares_of_its_kinetic_energy": {"C#1": 0.58, "Ti#5": 0.16, "S#4": 0.07, "Mo#2": 0.06, "Mo#3": 0.05}, "moves_for_a_longest_of_1": {"C#1": "0.24 -0.16 -0.96", "Mo#2": "0.08 0.06 0.05", "Mo#3": "-0.03 -0.09 0.05", "S#4": "-0.01 -0.01 0.22", "Ti#5": "-0.23 0.11 0.01"}, "changes_of_bonds_with_those_moves": {"C#1–Mo#2": 0.28, "C#1–Mo#3": 0.23, "C#1–S#4": 1.19, "C#1–Ti#5": 0.77}, "direction_of_C#1's_move": "17° from the c axis", "isotopes_in_r²SCAN": [{"change": "¹³C in place of ¹²C at C#1", "wavenumber_cm⁻¹": 487, "shift_cm⁻¹": -10.9}, {"change": "⁴⁶Ti in place of ⁴⁸Ti at Ti#5", "wavenumber_cm⁻¹": 499, "shift_cm⁻¹": 1.7}], "by_method_cm⁻¹": {"r²SCAN": 498, "HSE06": 516, "PBEsol": 502, "RPBE": 482}, "methods'_range_as_%_of_their_mean": 6.9}], "light_atoms_in_r²SCAN": [{"atom": "C#1", "neighbours_Å": {"Mo#2": 1.986, "Mo#3": 1.995, "S#4": 2.013, "Ti#5": 2.06}, "principal_axes": [{"axis": "-0.66 -0.75 -0.02", "force_constant_eV/Å²": 17.7, "own_wavenumber_cm⁻¹": 634, "quartiles_cm⁻¹": [670, 670, 670]}, {"axis": "-0.72 0.64 -0.25", "force_constant_eV/Å²": 13.4, "own_wavenumber_cm⁻¹": 550, "quartiles_cm⁻¹": [600, 600, 600]}, {"axis": "-0.21 0.15 0.97", "force_constant_eV/Å²": 8.09, "own_wavenumber_cm⁻¹": 428, "quartiles_cm⁻¹": [310, 500, 500]}]}], "bonds_by_method_Å": {"mean from C#1 to Mo#2 and Mo#3": {"r²SCAN": 1.991, "HSE06": 1.981, "PBEsol": 1.999, "RPBE": 1.993}}, "host_crystal": {"primitive_cell_Å": ["3.1690 0.0000 0.0000", "-1.5845 2.7444 0.0000", "0.0000 0.0000 12.3240"], "supercell_matrices": {"72 sites": [[2, 4, 0], [2, -2, 0], [-1, 0, -1]]}}, "run_times": ["r²SCAN relaxation, force constants and local modes, in VASP, in the small cell (72 atoms): 3,024 s on 16 vCPUs (AMD EPYC).", "HSE06 relaxation and displacements, in VASP, in the small cell (72 atoms): 4,112 s on 32 vCPUs (Intel Xeon).", "PBEsol relaxation and displacements, in VASP, in the small cell (72 atoms): 871 s on 16 vCPUs (Intel Xeon).", "RPBE relaxation and displacements, in VASP, in the small cell (72 atoms): 1,012 s on 16 vCPUs (AMD EPYC).", "r²SCAN single point at another spin, in VASP, in the small cell (72 atoms): 251 s on 16 vCPUs (Intel Xeon)."]}